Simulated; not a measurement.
{"formula": "La5AlSi2O13", "space_group": "Pm", "property": "elastic stiffness", "method": {"name": "r²SCAN, from the stresses under strains of about 1% with the atoms relaxed, at 0 K", "program": "dft", "known_error": "In our tests of r²SCAN on semiconductors and insulators without moments, the bulk modulus was typically 6% from the measured one (167 crystals), and the shear modulus 4%, mostly too high (57)."}, "notes": ["The constants are the independent ones, in Voigt's notation, with x along a and y in the plane of a and b.", "The first three moduli are a polycrystal's, as Hill's means of Reuss's and Voigt's bounds, and they give the sound speeds and the Debye temperature. The hydrostatic bulk modulus is a single crystal's, in the limit of zero pressure. The minimum conductivity is Cahill's estimate of what vibrations alone would carry in the same solid fully disordered, at high temperature, and isn't the crystal's.", "An elastically stable crystal can still have unstable vibrations.", "The remaining notes are on the crystal's structure and ground state.", "The gap in r²SCAN is typically 20 to 30% too narrow, by our tests."], "structure": {"cell": {"a": 9.731, "b": 7.252, "c": 9.736, "beta": 119.79}, "sites": [["La", "1a", 0, 0, 0], ["La", "1a", 0.221, 0, 0.7402], ["La", "1a", 0.4698, 0, 0.2211], ["La", "1b", 0.2381, 0.5, 0.2255], ["La", "1b", 0.4672, 0.5, 0.9768], ["La", "1b", 0.9857, 0.5, 0.7528], ["La", "2c", 0.5605, 0.2499, 0.6454], ["La", "2c", 0.8962, 0.2502, 0.3092], ["Al", "1a", 0.2613, 0, 0.3895], ["Al", "1b", 0.8563, 0.5, 0.0104], ["Si", "1a", 0.6001, 0, 0.9514], ["Si", "1a", 0.8317, 0, 0.6138], ["Si", "1b", 0.1978, 0.5, 0.5828], ["Si", "1b", 0.6351, 0.5, 0.3553], ["O", "1a", 0.0567, 0, 0.3068], ["O", "1a", 0.2328, 0, 0.9842], ["O", "1a", 0.3666, 0, 0.5965], ["O", "1a", 0.6383, 0, 0.5182], ["O", "1a", 0.6994, 0, 0.8567], ["O", "1a", 0.7144, 0, 0.1423], ["O", "1a", 0.9029, 0, 0.4945], ["O", "1b", 0.1027, 0.5, 0.3897], ["O", "1b", 0.2311, 0.5, 0.9809], ["O", "1b", 0.3886, 0.5, 0.6558], ["O", "1b", 0.5594, 0.5, 0.4706], ["O", "1b", 0.7348, 0.5, 0.8056], ["O", "1b", 0.7562, 0.5, 0.1178], ["O", "1b", 0.8286, 0.5, 0.4548], ["O", "2c", 0.14, 0.3188, 0.6399], ["O", "2c", 0.3338, 0.1918, 0.3348], ["O", "2c", 0.4861, 0.1822, 0.8952], ["O", "2c", 0.5788, 0.3183, 0.2406], ["O", "2c", 0.8886, 0.1808, 0.7287], ["O", "2c", 0.9826, 0.3081, 0.0815]], "relaxed_in": "r²SCAN", "starting_structure": "a calculated one from the Materials Project"}, "values": {"bulk_modulus_GPa": 129, "shear_modulus_GPa": 55.9, "young_modulus_GPa": 146, "poisson_ratio": 0.31, "elastically_stable": true, "elastic_constants_GPa": {"C11": 193, "C12": 97.3, "C13": 78.7, "C22": 250, "C23": 94.7, "C33": 191, "C44": 49.7, "C55": 56.9, "C66": 53.1, "C15": -0.6, "C25": 0.8, "C35": 0.9, "C46": -0.6}, "density_g_per_cm3": 5.49, "hydrostatic_bulk_modulus_GPa": 127, "bulk_modulus_bounds_GPa": [127, 131], "shear_modulus_bounds_GPa": [55.6, 56.2], "universal_anisotropy_index": 0.08, "bulk_over_shear_modulus": 2.31, "young_moduli_along_x_y_z_GPa": [144, 182, 144], "linear_compressibilities_along_x_y_z_per_TPa": [3.07, 1.61, 3.17], "longitudinal_sound_speed_km_per_s": 6.09, "transverse_sound_speed_km_per_s": 3.19, "mean_sound_speed_km_per_s": 3.57, "debye_temperature_K": 439, "minimum_lattice_thermal_conductivity_W_per_m_K": 1.2}, "ground_state": {"method": "r²SCAN", "program": "dft", "energy_above_hull_meV_per_atom": 5, "magnetic_order": "none"}, "run_times": {"this_property": ["r²SCAN relaxation in a fixed cell for the elastic constants, 4 runs (42 atoms, 36 k-points): from 2.3 min (5 steps) to 13 min (6 steps) on 4 vCPUs, summing to 23 min.", "r²SCAN relaxation in a fixed cell for the elastic constants, 4 runs (42 atoms, 36 k-points): from 84 s (5 steps) to 1.9 min (6 steps) on 16 vCPUs (AMD EPYC), summing to 6.6 min.", "r²SCAN relaxation in a fixed cell for the elastic constants (42 atoms, 36 k-points, 3 steps): 4 s on one H100 GPU.", "Together these used 3.3 vCPU-hours and 4 s of an H100."]}}